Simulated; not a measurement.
{"formula": "Cd2Ge7O16", "space_group": "P-4b2", "property": "refractive index and optical absorption", "method": {"name": "r²SCAN by independent particles, moved to HSE06's gap, without excitons, local fields, phonons or spin–orbit coupling", "program": "dft", "known_error": "In our tests on 54 crystals with direct gaps over 1.2 eV, it missed the refractive index measured below the gap by 3% on average, while Abbe numbers were about a quarter too high, and absorption near the edge was often only half the measured."}, "notes": ["The remaining notes are on the crystal's structure and ground state.", "The gap in r²SCAN is typically 20 to 30% too narrow, by our tests."], "structure": {"cell": {"a": 11.297, "c": 4.648}, "sites": [["Cd", "4g", 0.1636, 0.6636, 0], ["Ge", "2d", 0, 0.5, 0.5], ["Ge", "4g", 0.3648, 0.8648, 0], ["Ge", "8i", 0.0692, 0.1855, 0.4903], ["O", "8i", 0.0007, 0.3818, 0.2513], ["O", "8i", 0.03, 0.2805, 0.7729], ["O", "8i", 0.0649, 0.8611, 0.3337], ["O", "8i", 0.1735, 0.2322, 0.2295]], "relaxed_in": "r²SCAN", "starting_structure": "a calculated one from the Materials Project"}, "values": {"refractive_index_at_long_wavelengths": 1.82, "electronic_permittivity": 3.31, "refractive_index_at_589_nm": 1.85, "refractive_index_at_589_nm_by_polarisation": {"across c": 1.85, "along c": 1.84}, "birefringence_at_long_wavelengths": 0.001, "birefringence_at_589_nm": 0.002, "abbe_number": 44, "onset_of_direct_absorption_at_1_per_μm_eV": 4.42, "onset_above_band_gap_eV": 0.12, "onset_of_direct_absorption_at_10_per_μm_eV": 5.63, "direct_absorption_at_589_nm_per_μm": 0, "efficiency_of_an_ideal_solar_cell_0.5_μm_thick_by_direct_absorption_percent": 0.0}, "ground_state": {"method": "r²SCAN", "program": "dft", "energy_above_hull_meV_per_atom": 12, "magnetic_order": "none"}, "notes_on_the_results": {"notes": ["Every transition is moved up by 1.16 eV, which makes the least direct gap 4.36 eV, as in HSE06. The band gap in HSE06 is 4.30 eV, and without phonons nothing is absorbed between the two.", "The transition across r²SCAN's least direct gap, at Γ, is allowed: its Kane energy 2|p|²/m is 1.45 eV, as a mean over polarisations (0.45 across c and 3.4 along c). That is summed over the 4 transitions within about 0.03 eV of the lowest. Another strong transition lies only 0.06 eV higher, and isn't counted.", "The polarisations' onsets lie close together: their spread, from where one reaches 1 per μm to where all do, is 0.05 eV.", "The onsets share the error of HSE06's gap. In our tests on crystals other than halides to which it gave 4 to 6 eV, HSE06 missed 14 measured band gaps by 0.4 eV on average, nearly always too narrow, and 28 edges of absorption by as much, either way."]}, "run_times": {"this_property": ["HSE06 single point with band energies (50 atoms, 8 k-points, bands at 3 k-points): 81 s on 16 vCPUs (AMD EPYC).", "r²SCAN single point with independent-particle optics (50 atoms, 32 k-points, 368 bands, k·p interpolation between the k-points): 4.3 min on 4 vCPUs (AMD EPYC).", "r²SCAN single point with independent-particle optics (50 atoms, 32 k-points, 1 k-point for the optics, 74 empty bands): 51 s on 16 vCPUs (AMD EPYC).", "Together these used 52 vCPU-minutes."]}}